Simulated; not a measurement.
{"formula": "LaRuAs2", "space_group": "I4/mmm", "property": "optical response and colour of a metal", "method": {"name": "r²SCAN", "program": "dft", "known_error": "In our tests on 21 metals, its reflectance near 633 nm missed the measured one by 4 percentage points in the median, but by 19 to 28 in copper, TiN and AuAl₂, and in an earlier test by 38 in VN."}, "notes": ["The spectrum is that of independent particles, without local fields or spin–orbit coupling. The free electrons' damping isn't calculated, but taken as 0.1 eV. The transitions between bands are smeared by 0.1 eV, and their lifetimes, which would smooth peaks and dips, are left out.", "A reflectance is a flat surface's at normal incidence, and the colour is that of its mirror reflection in daylight. They and ε are means over polarisations. The film is free-standing and has that mean ε, and the sunlight is AM1.5G. The sphere is far smaller than the wavelength, and a value for a range is a mean over photon energy.", "r²SCAN misplaces the f levels of La, so the transitions from or to them are unreliable.", "The lowest plasmon is taken as the first energy at which ε₁ rises through zero with an ε₂ under 2, or under 5 if that zero is sharp. The strongest peak of energy loss can lie far higher. Over 8 eV ε₁ often grazes zero, so the plasmon can be many eV wide, and another zero could have counted. Its energy hasn't been tested against measurement."], "values": {"unscreened_plasma_energy_of_free_electrons_eV": 3.82, "least_unscreened_plasma_energy_over_polarisations_eV": 1.42, "polarisation_of_plasmon_and_onset": "across c", "lowest_plasmon_eV": 16.51, "interband_onset_eV": null, "reflectance_percent": {"450 nm": 47, "550 nm": 53, "633 nm": 52, "650 nm": 54}, "permittivity_at_633_nm": {"ε1": -0.82, "ε2": 17}, "interband_ε2": {"0.5 eV": 29, "0.75 eV": 33, "1 eV": 28, "1.25 eV": 23, "1.5 eV": 25, "2 eV": 17, "3 eV": 8.9, "5 eV": 9.6}, "plasmonic_quality_−ε1/ε2_at_633_nm": 0.05, "colour_CIELAB": {"L*": 77, "a*": -2, "b*": 5, "C*": 6}, "sunlight_absorbed_by_an_opaque_piece_percent": 45, "daylight_through_a_10_nm_film_percent": 27, "width_of_hyperbolic_range_eV": 0.0, "absorption_of_a_small_sphere_in_water_um2_per_um3": {"400 to 700 nm": 18, "700 to 1350 nm": 4.3}, "mean_interband_ε2_from_800_to_2500_nm": 28}, "structure": {"cell": {"a": 4.157, "c": 19.964}, "sites": [["La", "4e", 0, 0, 0.1125], ["Ru", "4d", 0, 0.5, 0.25], ["As", "4c", 0, 0.5, 0], ["As", "4e", 0, 0, 0.3136]], "relaxed_in": "r²SCAN", "starting_structure": "a calculated one from the Alexandria database"}, "ground_state": {"method": "r²SCAN", "program": "dft", "energy_above_hull_meV_per_atom": 76, "magnetic_order": "none"}, "notes_on_the_results": {"notes": ["The free electrons' plasma energy is 3.82 eV (4.6 across c and 1.4 along c). The plasmon is given for light polarised across c, where the crystal conducts best. That polarisation's ε₁ first rises through zero at 2.02 eV, but with an ε₂ of 19 that is too damped to count as a plasmon. The lowest zero that is sharp, or has little loss, is the plasmon at 16.51 eV.", "Up to 8 eV, the mean ε₂ of the transitions between bands has local peaks of 35 at 0.7 eV and 9.8 at 5.2 eV. For light polarised across c, the ε₂ of the transitions between bands is already over 1 at 0.3 eV, the lowest energy that is looked at, so no onset is given. A clear window, in which it stays under 1 just above the plasmon, is looked for only where the plasmon lies under 5 eV.", "At 633 nm, by axis, ε is −1.5 + 18i across c and 0.59 + 15i along c. Depending on the polarisation, it reflects 53% across c and 49% along c, a contrast of 5 points by the unrounded values.", "The absorption of a small sphere of it in water has no strong, clear peak between 0.5 and 5 eV, but rises to 46 μm² per μm³ by 5 eV. The sphere's plasmon needs ε₁ near −3.5 and a small ε₂.", "From 2.07 eV to 3.65 eV, ε₁ is negative for one polarisation and positive for another, and that is the widest of several such stretches. But to count as hyperbolic it has to be larger in size than ε₂ in both, and no such range is 0.05 eV wide. Within that stretch it comes nearest at 2.76 eV, where ε is −5.5 + 11i across c and 6.0 + 6.8i along c."]}, "run_times": {"this_property": ["r²SCAN single point with independent-particle optics (8 atoms, 512 k-points, 142 bands, k·p interpolation between the k-points): 2.0 min on 4 vCPUs (AMD EPYC)."]}}